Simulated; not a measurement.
{"formula": "KAgScBr6", "space_group": "C2", "property": "relaxed structure and formation energy", "method": {"name": "r²SCAN+rVV10", "program": "dft"}, "notes": ["The hull is built from a list of measured and predicted phases of these elements, in the same method. Most of those were relaxed by a learned potential and then loosely by DFT, which in a few left the potential's cell as it was.", "In our tests the cohesive energies of 22 transition metals missed by 0.4 eV per atom on average, and a compound carries its elements' errors in proportion.", "A label such as Br1 counts that element's sites, in the structure's order.", "The formation energy is relative to bcc K, fcc Ag, hcp Sc (ferromagnetic in r²SCAN+rVV10, unlike the real metal; the moments lower that metal by about 40 meV per Sc atom) and solid Br₂.", "Our list of phases has no other structure of this formula, so none was compared.", "Its gap is called direct or indirect in the zone of the magnetic cell, which is twice as large as the crystal's primitive cell and folds its bands.", "Without a U, the gap in r²SCAN+rVV10 of a compound with moments on an open d shell can be several times too narrow.", "r²SCAN+rVV10 can choose the wrong magnetic order, or give one to a crystal that really has none."], "structure": {"cell": {"a": 7.332, "b": 11.535, "c": 6.879, "beta": 95.07}, "sites": [["K", "2a", 0, 0, 0], ["Ag", "2b", 0, 0.3169, 0.5], ["Sc", "2b", 0, 0.6621, 0.5], ["Br", "4c", 0.1166, 0.484, 0.7349], ["Br", "4c", 0.1718, 0.7977, 0.7483], ["Br", "4c", 0.1987, 0.1605, 0.6979]], "relaxed_in": "r²SCAN+rVV10", "before_relaxation": {"source": "a calculated one from the Alexandria database", "space_group": "C2", "cell": {"a": 7.479, "b": 11.774, "c": 7.221, "beta": 94.78}, "sites": [["K", "2a", 0, 0, 0], ["Ag", "2b", 0, 0.32, 0.5], ["Sc", "2b", 0, 0.665, 0.5], ["Br", "4c", 0.1115, 0.4882, 0.7254], ["Br", "4c", 0.1648, 0.7972, 0.7412], ["Br", "4c", 0.1985, 0.1642, 0.6876]]}}, "values": {"formation_energy_eV_per_atom": -1.379, "energy_above_hull_meV_per_atom": 52, "cohesive_energy_eV_per_atom": 3.29, "band_gap_eV": 0.4, "gap_is_direct": false, "least_direct_gap_eV": 0.51, "density_g_per_cm3": 3.85, "volume_Å3_per_atom": 32.19, "magnetic_order": "antiferromagnetic", "kind_of_order_is_decided_in_this_method": true, "net_moment_μB_per_formula_unit": 0.0, "dimensions_of_bonding": 3, "is_polar": true, "nearest_neighbours_Å": {"Sc–Br": 2.56, "Ag–Br": 2.61, "K–Br": 3.22}, "neighbours": {"K": "6 Br (2 at 3.22 and 4 at 3.23 Å) [KBr₆ octahedron, angles 81 to 110°]", "Ag": "6 Br (2 at 2.61, 2 at 2.62 and 2 at 3.08 Å) [AgBr₆ octahedron, uneven bonds, angles 79 to 100°]", "Sc": "6 Br (2 at 2.56, 2 at 2.70 and 2 at 2.71 Å) [ScBr₆ octahedron, angles 81 to 105°]", "Br1": "1 Ag at 2.61 Å, 1 Sc at 2.71 Å (Ag–Br–Sc 97°) and 1 K at 3.22 Å", "Br2": "1 Sc at 2.56 Å, 1 Ag at 3.08 Å and 1 K at 3.23 Å", "Br3": "1 Ag at 2.62 Å, 1 Sc at 2.70 Å (Ag–Br–Sc 100°) and 1 K at 3.23 Å"}, "shortest_distances_of_other_pairs_Å": {"Ag–Sc": 3.98}, "lowest_mixture_of_other_formulas": [{"formula": "KAgBr3", "space_group": "Pnma", "share_of_atoms": 0.556, "formation_energy_eV_per_atom": -1.013, "structure_is_from": "Alexandria"}, {"formula": "ScBr3", "space_group": "R-3", "share_of_atoms": 0.444, "formation_energy_eV_per_atom": -1.954, "structure_is_by_analogy": true}], "energy_above_that_mixture_meV_per_atom": 52}, "notes_on_the_results": {"notes": ["DFT reaches this structure both by itself and after a learned potential has taken the relaxation's first steps. No distortion of lower symmetry was looked for, except any that an order of spins or orbitals brings, so the crystal may be unstable against one.", "Through its 6 Br, Ag shares edges with 3 Sc. Through its 6 Br, Sc shares edges with 3 Ag. That count leaves out K."], "on_the_method": {"known_error": "On compounds with a large volume per atom in our tests, it missed measured formation enthalpies by 0.06 eV per atom and volumes by 1.7% on average. Its competing phases and elements may have used any of our builds. Put on one zero, their energies agreed within 0.13 meV per atom in nine of ten, but about one magnetic run in fifty ended in another state."}}, "run_times": {"relaxation_and_ground_state": ["The learned potential PET-MAD, first guess at the structure, which DFT may not use (9 atoms): 17 s on 4 vCPUs (AMD EPYC).", "r²SCAN+rVV10 single point, 7 runs (9 atoms): from 15 s (45 k-points, light settings) to 27 s (32 k-points, spin-polarised) on 4 vCPUs (Intel Xeon), summing to 2.5 min.", "r²SCAN+rVV10 single point, 10 runs (spin-polarised): from 10 s to 42 s (both of those: 18 atoms, 24 k-points, light settings) on 16 vCPUs (Intel Xeon), summing to 3.2 min.", "r²SCAN+rVV10 relaxation, 2 runs (9 atoms, spin-polarised): 14 s (36 k-points, 7 steps) and 33 s (128 k-points, 9 steps) on 16 vCPUs.", "r²SCAN+rVV10 single point with band energies, 2 runs (18 atoms, 72 k-points, spin-polarised): 57 s (bands at 94 k-points) and 68 s (bands at 58 k-points) on 16 vCPUs (Intel Xeon).", "Together these used 1.8 vCPU-hours."]}}